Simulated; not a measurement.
{"material": "amorphous Ta₅₂Ga₂₆Zn₂₂ oxide", "nominal_atomic_percent": {"Ga": 8.93, "O": 65.64, "Ta": 17.87, "Zn": 7.56}, "how_its_cells_were_made": "The learned potential PET-MAD-S 1.6 cooled 6 melts of about 97 atoms (starting temperature 3700 to 4300 K) at 82 to 95 K/ps, with its pressure corrected to DFT's, to 45% of their starting temperature, and then to 300 K in a few ps. VASP, in r²SCAN+rVV10 without spin, then relaxed each glass's atoms and volume at 0 K. Springs kept the hot anions from pairing. So fast a quench leaves more disorder than a real glass has, and the composition may really crystallise or unmix.", "cell": "Number 4 of 6. One cell's values scatter about the glass's.", "atoms_in_the_cell": {"Ga": 9, "O": 63, "Ta": 17, "Zn": 7}, "structure": {"method": "A learned potential's quench, last relaxed in r²SCAN+rVV10 by our DFT code.", "cubic_cell_side_angstrom": 10.814, "positions_angstrom": {"Ga": [[9.79, 8.66, 5.11], [1.32, 0.07, 4.91], [7.95, 7.46, 10.27], [3.7, 1.23, 8.61], [9.08, 2.96, 10.02], [1.27, 4.72, 5.87], [1.35, 9.93, 7.86], [4.57, 0.48, 5.32], [10.4, 1.48, 2.01]], "O": [[1.69, 3.68, 4.41], [6.73, 5.75, 4.54], [0.54, 1.27, 3.71], [8.81, 5.28, 3.21], [4.09, 9.56, 5.73], [6.2, 0.58, 4.44], [6.5, 9.52, 6.86], [1.44, 7.17, 10.19], [7.66, 5.86, 9.32], [2.92, 0.96, 4.64], [5.5, 3.74, 0.55], [0.59, 3.11, 1.94], [4.73, 1.31, 6.95], [6.0, 8.03, 3.5], [8.71, 2.62, 4.24], [6.68, 3.35, 3.12], [8.43, 4.74, 6.47], [2.51, 5.28, 7.13], [2.93, 8.23, 3.54], [10.27, 1.82, 9.1], [5.09, 3.88, 8.32], [0.69, 0.77, 0.53], [6.48, 6.88, 6.97], [2.45, 10.74, 9.08], [9.82, 7.12, 10.46], [10.26, 5.79, 8.09], [3.94, 7.02, 5.64], [7.7, 1.09, 7.29], [10.69, 9.87, 8.94], [9.34, 10.01, 6.27], [1.07, 6.35, 5.06], [4.34, 2.79, 3.7], [9.9, 9.51, 0.76], [9.25, 7.29, 6.15], [1.05, 0.5, 6.67], [3.15, 3.63, 1.78], [8.16, 10.65, 9.54], [4.19, 8.35, 8.29], [4.03, 9.67, 0.03], [3.33, 1.77, 10.55], [1.72, 8.41, 7.0], [0.73, 9.16, 4.62], [0.37, 6.6, 1.98], [6.08, 5.83, 2.04], [0.1, 3.47, 6.51], [4.0, 5.45, 3.43], [1.72, 4.48, 9.83], [5.5, 1.28, 9.2], [6.41, 3.16, 5.96], [4.09, 5.98, 9.59], [2.64, 2.71, 8.15], [1.73, 9.24, 1.19], [8.86, 0.41, 2.83], [9.09, 1.72, 0.62], [6.15, 7.99, 10.24], [7.51, 3.13, 9.12], [9.93, 4.44, 10.74], [8.76, 8.24, 3.68], [6.29, 1.06, 1.67], [7.9, 7.67, 1.33], [8.33, 8.23, 8.5], [2.84, 0.86, 2.08], [3.94, 7.26, 1.17]], "Ta": [[0.43, 7.98, 0.8], [6.35, 2.28, 7.73], [0.14, 5.71, 9.73], [5.07, 8.19, 6.7], [2.19, 7.78, 5.29], [7.22, 1.42, 3.18], [2.59, 0.03, 0.46], [3.3, 4.52, 8.57], [2.53, 2.46, 3.27], [9.89, 0.16, 10.19], [7.6, 4.14, 4.9], [4.39, 7.2, 2.97], [4.99, 4.14, 2.37], [7.54, 6.75, 3.02], [8.1, 10.01, 7.64], [8.28, 6.41, 7.44], [4.38, 7.86, 10.2]], "Zn": [[10.46, 2.52, 4.96], [0.79, 2.16, 7.73], [6.26, 4.66, 9.83], [8.55, 9.43, 2.15], [10.41, 4.8, 2.17], [5.36, 1.8, 0.21], [1.91, 3.08, 0.36]]}}, "density": {"method": "The volume that VASP's r²SCAN+rVV10 gave after the learned potential's quench.", "known_error": "It was 4% from the measured density (root mean square) in 45 oxide glasses and dense films.", "g_per_cm3": 6.79}, "thermal_conductivity": {"method": "Calculated by the harmonic theory of Allen and Feldman, in r²SCAN+rVV10 without spin, by our plane-wave PAW DFT code. That relaxed the cell's atoms again at its volume, to 0.003 eV/Å, and found its force constants by perturbation theory, at 500 eV and Γ. They were interpolated to 4×4×4 wavevectors, with the long-ranged forces of the Born charges. A mode's diffusivity sums its couplings to the others by the heat flux, and we gave that sum's delta function a Gaussian's standard deviation of 1.1 meV, which is four spacings of the lower half of the modes. The modes have Bose–Einstein statistics, and the structure is frozen at every temperature. Anharmonicity, the long free paths of sound waves, any electrons' heat and a film's interfaces are left out.", "known_error": "It usually reads low, and it failed its check on films. For about 55 bulk oxide glasses at room temperature, it gave a median 0.8 of the measured value, and 0.65 to 1.1 for eight in ten. About a quarter of those were measured as diffusivities, which we multiplied by our own heat capacities. For 19 oxide and nitride films the median was 0.8 too, but that range was 0.5 to 1.6, and it predicted the changes between one laboratory's films no better than assuming none. In–Zn and In–Ga–Zn oxides read 0.45 to 0.75, and no oxide of Hf or Zr could be checked. Other temperatures are nearly unchecked, and the cold values can be much lower still, as Si₃N₄'s was at 100 K.", "cautions": ["Some of these results are doubtful; see the notes after them."], "at_300_k_w_per_m_k": 0.672, "along_x_y_and_z_at_300_k_w_per_m_k": [0.632, 0.713, 0.672], "by_temperature_w_per_m_k": {"100 K": 0.363, "150 K": 0.481, "200 K": 0.565, "250 K": 0.627, "300 K": 0.672, "400 K": 0.732, "500 K": 0.767, "600 K": 0.789}, "notes_on_the_results": {"cautions": ["In this cell, some interpolated modes away from Γ are imaginary, and are left out."]}}, "dielectric_response": {"method": "Perturbation theory in r²SCAN+rVV10 by our DFT code, on a shifted 2×2×2 mesh, with the ions' part from the harmonic modes at Γ. One soft mode can dominate that part in a cell.", "known_error": "These weren't themselves checked against measurements. In 356 oxide cells both constants were a median 2% above those of a method in VASP, whose static constant erred by about 25% against measured oxides. That one was 1.6 to 1.8 times too high for five of nine films with much La or Zr, and only 0.4 to 0.6 of the four highest measured constants, those of Nb₂O₅, SrTa₂O₆, LaLuO₃ and a bismuth borate.", "electronic_dielectric_constant": 3.98, "static_dielectric_constant": 15.6, "mean_born_charges_e": {"Ga": 3.22, "O": -2.26, "Ta": 5.75, "Zn": 2.23}}, "run_times": ["r²SCAN+rVV10 relaxation, perturbation theory with a field and Allen–Feldman sums in our DFT code (96 atoms): 554 s on 16 vCPUs (AMD EPYC)."]}